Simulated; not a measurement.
{"formula": "Ag2Au5Zn4", "space_group": "P-1", "property": "plasma frequency and Fermi velocity", "method": {"name": "r²SCAN", "program": "The DFT code and BoltzTraP2 26.3.1", "known_error": "In our tests on 28 metals, its plasma frequencies missed the measured ones by 13% in the median and were mostly too high, most of all in the magnets Fe and FeSn, at 1.7 and 2.6 times the measured."}, "notes": ["BoltzTraP2 interpolated the bands from 4456 irreducible k-points. The sums over the Fermi surface are at 300 K, without spin–orbit coupling. The plasma frequency is Drude's, unscreened. All electrons are taken to have one mean free path λ, which isn't calculated. Correlations that make electrons heavier are left out."], "structure": {"cell": {"a": 4.918, "b": 5.547, "c": 7.346, "alpha": 81.17, "beta": 76.71, "gamma": 79.72}, "sites": [["Ag", "2i", 0.2829, 0.1204, 0.6222], ["Au", "1a", 0, 0, 0], ["Au", "2i", 0.2206, 0.6512, 0.5086], ["Au", "2i", 0.4393, 0.2939, 0.9313], ["Zn", "2i", 0.069, 0.5429, 0.1749], ["Zn", "2i", 0.225, 0.0725, 0.2746]], "relaxed_in": "r²SCAN", "starting_structure": "a calculated one from the Alexandria database"}, "values": {"plasma_frequency_eV": 5.82, "rms_fermi_velocity_1e5_m_per_s": 9.34, "resistivity_times_mean_free_path_1e-16_ohm_m2": 14.4, "lowest_plasma_frequency_eV": 5.43, "highest_plasma_frequency_eV": 6.16, "resistivity_times_mean_free_path_along_best_axis_1e-16_ohm_m2": 13.5, "resistivity_times_mean_free_path_along_worst_axis_1e-16_ohm_m2": 16.1}, "ground_state": {"method": "r²SCAN", "program": "dft", "energy_above_hull_meV_per_atom": 85, "magnetic_order": "none"}, "notes_on_the_results": {"notes": ["The plasma frequency is 6.16 eV at 26° from the normal to the bc plane, 5.84 at 3° from [111] and 5.43 at 26° from [01−1], with a root mean square of 5.82. On their own k-mesh, these sums have 0.26 states per eV and atom at the Fermi level.", "The resistivity times λ is 13.5 × 10⁻¹⁶ Ω m² at 14° from the normal to the bc plane, 13.9 at 2° from [011] and 16.1 at 21° from [01−1], with a harmonic mean of 14.4."]}, "run_times": {"this_property": ["r²SCAN single point with band energies, 12 runs (11 atoms, 270 k-points): from 21 s (bands at 809 k-points) to 80 s (bands at 891 k-points) on 16 vCPUs, summing to 9.5 min.", "BoltzTraP2, band interpolation and Boltzmann transport, 3 runs (11 atoms): from 10 s (5 bands, 217 irreducible k-points) to 21 s (6 bands, 1,618 irreducible k-points) on 4 vCPUs (AMD EPYC), summing to 44 s.", "BoltzTraP2, band interpolation and Boltzmann transport (11 atoms, 6 bands, 4,456 irreducible k-points): 47 s on 32 vCPUs (AMD EPYC).", "Together these used 3.0 vCPU-hours."]}}